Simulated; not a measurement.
{"step": "cyclo[CH2CHCHCHCHCH]* → C6H6* + H*", "abbreviations": {"C6H6": "benzene, C6H6"}, "face": "RuAl(110)", "about": "Part of a network of reactions for the thermal atomic layer deposition of RuAl on itself. The slab was cut from the crystal at rev-vdW-DF2's lattice (a = 2.993 Å), and is 6.3 Å thick, with its lowest 50% of atoms held and Al and Ru outermost. In rev-vdW-DF2 its surface energy is 42% above that of the lowest face that was tried, (100), at chemical potentials midway between those of the film's equilibria with its two neighbouring solids. In rev-vdW-DF2's tests of this slab with Cl, CO and an adatom, a finer k-mesh than the energies' moved an energy of adsorption by up to 0.007 eV (0.4%), a wider cell (where the site was the same) by 0.01 eV (0.6%), and more held layers by 0.05 eV (2.7%), where the percentages are of those energies' mean size. The clean slab has no moment in rev-vdW-DF2, but r²SCAN+rVV10 has a magnetic state that is 1 meV an atom lower, which isn't used.", "method": "Plane-wave PAW DFT in our DFT code. rev-vdW-DF2 made the structures and vibrations, from starts that learned potentials proposed, and r²SCAN+rVV10, optB88-vdW and RPBE are single points on those structures. optB88-vdW is close kin to rev-vdW-DF2, so their agreement shows little, and RPBE has no dispersion, so it binds large fragments too weakly. A star marks what is adsorbed. Each fragment is alone in its cell on a clean face, where a film that grows is crowded and rough. Energies are electronic, with no zero-point energy unless they say so. The slab is Al32Ru32, with its lowest 32 atoms held, in a cell of 1.01 nm² by 22.5 Å, with a dipole correction. Its k-mesh is 2×2 shifted for structures and 3×3 for energies, which are extrapolated from a Gaussian smearing of 0.2 eV. Each energy had a search for lower electronic states. rev-vdW-DF2's also tested for a magnet, and the other methods have spin only where it found one. Wavenumbers are with the slab held still, so by the reduced mass the stretch of a bond to one of its atoms is too low, by up to about half where that atom is much the lighter. Reactants and products are each at their lowest found, and apart, from runs that aren't among those timed here. Atoms count as bonded within 1.22 times the sum of their covalent radii plus 0.1 Å, and hollows of different stacking aren't told apart.", "search": "The learned potential PET-MAD began 18 scans and 40 guesses with the bonds half made, and refined the lowest, which it also tried at 24 other places. Another learned potential climbed from 32 copies of the lowest tops. DFT tried 3 of the lowest paths, and a lower one may exist. Moves between sites and conformers are taken to be faster than the step. One calculator jumped between all these structures, which is the likely cause of any warning on its trajectory's energy.", "known_errors": ["Against 15 barriers of small molecules on Ru, Rh, Ir and NiAl, derived from measurements (three are those of functionals that match molecular beams, one of them RPBE), the mean absolute error was 0.41 eV (46% of the mean size) in rev-vdW-DF2, 0.50 (55%) in r²SCAN+rVV10, 0.35 (39%) in optB88-vdW and 0.16 (18%) in RPBE. On average rev-vdW-DF2 put the 7 from the gas 0.56 eV (77%) too low, the 5 splittings on the surface 0.29 eV (31%) too low and the 3 recombinations 0.28 eV (22%) too high. In rev-vdW-DF2, 29 differences between them of over 0.2 eV (0.87 on average) were 58% off, and 86% had the right sign. So rev-vdW-DF2 missed our pass mark (0.2 eV and 25%, with differences under 50% off and 85% right in sign). RPBE met it. Trends between faces are barely tested. No measured case had a halogen, a precursor or a large ligand, or was on Mo or a silicide.", "A random 162 steps were searched again on PET-MAD alone, about three times as hard and from another seed. In rev-vdW-DF2 its top was over 0.1 eV lower (about 14% of a typical barrier) in 24, and that much higher in 11. Only 10 of the lower ones were converged saddles that lead to the products, and those were at most 0.5 eV lower.", "As a test of the program alone, VASP made r²SCAN+rVV10 single points on the same structures for 1099 steps of smaller fragments without spin. Its barriers differed from our DFT code's by a mean 0.004 eV (0.6% of their mean size), and by at most 0.03."], "outcome": "The top is a saddle that was converged on DFT's forces, with a negative curvature along its mode. DFT relaxations from its two sides gave the structures before and after it. Those could stop at 0.05 eV/Å, so either may be a shelf and no true minimum.", "top_above_the_reactants_eV": {"rev-vdW-DF2": 0.63, "r²SCAN+rVV10": 0.65, "optB88-vdW": 0.67, "RPBE": 0.72, "range": "0.09 eV, 13% of their mean size (0.04 eV without RPBE)"}, "reaction_energy_eV": {"rev-vdW-DF2": -0.47, "r²SCAN+rVV10": -0.67, "optB88-vdW": -0.39, "RPBE": -0.36, "range": "0.31 eV, 66% of their mean size (0.28 eV without RPBE)", "signs": "agree"}, "rates": {"about": "By transition-state theory, at kT/h over the highest in free energy of the top and the two sides, with no tunnelling, diffusion or count of equivalent paths. Where two fragments meet, a constant is per site, and is to be multiplied by both coverages. The adsorbate's atoms vibrate harmonically on a rigid slab, with imaginary modes and those under 50 cm⁻¹ raised to that, which understates the entropy of what is loosely bound.", "°C": [200, 300, 400], "forward": {"rev-vdW-DF2_zero_point_change_to_the_top_eV": -0.18, "rev-vdW-DF2_prefactor_over_the_top_at_300_°C_per_s": "1.0e+13", "log10_rate_constant_per_s": {"rev-vdW-DF2": [8.2, 9.1, 9.8], "r²SCAN+rVV10": [8.0, 8.9, 9.6], "optB88-vdW": [7.7, 8.7, 9.4], "RPBE": [7.2, 8.3, 9.1], "range": [1.0, 0.8, 0.7], "range_without_RPBE": [0.5, 0.4, 0.4]}}, "backward": {"rev-vdW-DF2_zero_point_change_to_the_top_eV": -0.05, "rev-vdW-DF2_prefactor_over_the_top_at_300_°C_per_s": "1.2e+13", "log10_rate_constant_per_s": {"rev-vdW-DF2": [1.8, 3.8, 5.2], "r²SCAN+rVV10": [-0.5, 1.9, 3.6], "optB88-vdW": [2.3, 4.2, 5.6], "RPBE": [2.0, 4.0, 5.4], "range": [2.8, 2.3, 2.0], "range_without_RPBE": [2.8, 2.3, 2.0]}}}, "in_rev-vdW-DF2": {"apart": {"cyclo[CH2CHCHCHCHCH]*": "C to 1 Al and 1 Ru; C to 1 Ru (×4)", "C6H6*": "C to 1 Al and 1 Ru (×4); C to 1 Ru (×2)", "H*": "H to 2 Ru"}, "along_the_path": {"before": {"eV_against_the_top_on_the_structures_mesh": -0.63, "parting_C7–H9_Å": 1.11, "bonded": "C to 1 Al and 1 Ru; C to 1 Ru (×4)"}, "top": {"eV_against_the_top_on_the_structures_mesh": 0.0, "parting_C7–H9_Å": 1.56, "bonded": "C to 1 Ru (×5); C to 1 Al; H to 1 Al and 1 Ru"}, "after": {"eV_against_the_top_on_the_structures_mesh": -0.98, "parting_C7–H9_Å": 2.85, "bonded": "C to 1 Ru (×4); H to 2 Ru"}}, "at_the_top": {"bonds_to_the_slab_Å": {"C1–Ru(s)": [2.35], "C3–Ru(s)": [2.19], "C5–Ru(s)": [2.3], "C7–Al(s)": [2.48], "H9–Al(s)": [1.88], "H9–Ru(s)": [1.89], "C10–Ru(s)": [2.49], "C12–Ru(s)": [2.14]}, "own_bonds_Å": {"C1–C3": 1.47, "C3–C5": 1.44, "C5–C7": 1.46, "C7–C10": 1.47, "C1–C12": 1.43, "C10–C12": 1.44}, "bader_charge_e": -0.8, "bader_charges_e": {"C1": -0.18, "C3": -0.11, "C5": -0.12, "C7": -0.1, "C10": -0.2, "C12": -0.08}, "work_function_eV": {"clean": 4.91, "with_it": 4.13}, "d_band_centre_of_the_bonded_atoms_when_clean_eV": -0.83, "largest_move_of_a_slab_atom_Å": 0.24, "wavenumbers_cm-1": "1006i 107 118 126 200 276 310 451 480 536 554 602 676 774 792 828 864 868 885 913 943 967 998 1085 1109 1126 1271 1278 1289 1356 1365 1395 1421 3004 3014 3016 3050 3063 3078", "structure_Å": "C1 0.00 0.00 2.16; H2 0.68 -0.80 2.46; C3 0.56 1.36 2.17; H4 1.56 1.47 2.59; C5 -0.31 2.50 2.22; H6 0.09 3.42 2.67; C7 -1.76 2.30 2.34; H8 -2.28 2.88 3.12; H9 -2.46 3.26 1.33; C10 -2.25 0.93 2.15; H11 -3.32 0.79 2.37; C12 -1.40 -0.21 2.35; H13 -1.80 -1.13 2.78; Ru(s) -1.28 -0.28 0.21; Ru(s) 0.55 2.13 0.12; Al(s) -2.08 2.12 -0.11; Ru(s) -3.03 4.50 0.02"}}, "run_times": ["a search for a fragment's poses with the learned potential PET-MAD (77 atoms): 610 s on 16 vCPUs (Intel Xeon).", "a search for a step's saddles with the learned potential PET-MAD (77 atoms): 382 s on 16 vCPUs (Intel Xeon).", "rev-vdW-DF2 search for a saddle and its ends in our DFT code, with the learned potential PET-MAD choosing the steps, 2 runs (77 atoms): 75 to 1,069 s each on 16 vCPUs (AMD EPYC, Intel Xeon).", "rev-vdW-DF2 relaxation of a slab in our DFT code (64 atoms): 22 s on 16 vCPUs (AMD EPYC).", "rev-vdW-DF2 single point on a slab in our DFT code, with a search for lower electronic states, 3 runs (64 to 77 atoms): 40 to 566 s each on 16 vCPUs (Intel Xeon).", "r²SCAN+rVV10 single point on a slab in our DFT code, with a search for lower electronic states, 2 runs (64 to 77 atoms): 60 to 128 s each on 16 vCPUs (AMD EPYC).", "optB88-vdW single point on a slab in our DFT code, with a search for lower electronic states, 2 runs (64 to 77 atoms): 32 to 61 s each on 16 vCPUs (AMD EPYC, Intel Xeon).", "RPBE single point on a slab in our DFT code, with a search for lower electronic states, 2 runs (64 to 77 atoms): 22 to 77 s each on 16 vCPUs (Intel Xeon).", "searches for saddles and their ends with a learned potential, and not DFT (77 atoms): 35 s on one shared H100.", "rev-vdW-DF2 force constants of an adsorbate by finite differences in our DFT code, 3 runs (77 atoms): 408 to 868 s each on 16 vCPUs (Intel Xeon)."]}